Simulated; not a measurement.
{"formula": "FeSe3O9", "space_group": "Cc", "property": "electric field gradients and quadrupole couplings", "method": {"name": "r²SCAN+U (U = 2.5 eV on Fe)", "program": "dft", "known_error": "In our tests on 74 crystals, none a known magnet or with a U, 83 quadrupole couplings lay typically 10% from the measured ones, but small ones can be far off, and in four salts with nearly degenerate d orbitals Fe's Mössbauer splittings were mostly 1.6 to 3 times too large."}, "notes": ["The gradients are for atoms at rest. Vzz is the tensor's principal value of largest size. A coupling is the size of eQVzz/h, for the isotope's tabulated quadrupole moment Q (Stone, IAEA, INDC(NDS)-0833, 2021). A site's number counts its element's sites in the structure's order.", "The gradients are those of the magnetic state, whose order, uneven filling of the orbitals or slight distortion can give a site a gradient or an asymmetry that the structure's symmetry forbids. Where it makes a site's atoms differ, the largest is given. An NQR line leaves out the hyperfine field of that order, which would split it.", "The remaining notes are on the crystal's structure and ground state.", "In our tests on oxides, the gap in r²SCAN with a U missed measured ones by 0.5 eV on average, and was about as often too wide as too narrow.", "r²SCAN+U can choose the wrong magnetic order, or give one to a crystal that really has none."], "caution": "Some of these results are doubtful; see the notes after them.", "structure": {"cell": {"a": 14.088, "b": 6.277, "c": 10.263, "beta": 120.01}, "sites": [["Fe", "4a", 0, 0.2399, 0], ["Se", "4a", 0.107, 0.1056, 0.773], ["Se", "4a", 0.2435, 0.4863, 0.739], ["Se", "4a", 0.3907, 0.0489, 0.711], ["O", "4a", 0.0058, 0.1509, 0.8046], ["O", "4a", 0.0612, 0.0545, 0.5959], ["O", "4a", 0.1545, 0.3798, 0.7957], ["O", "4a", 0.1712, 0.3387, 0.1114], ["O", "4a", 0.2086, 0.0331, 0.3912], ["O", "4a", 0.273, 0.287, 0.6586], ["O", "4a", 0.3431, 0.4205, 0.3931], ["O", "4a", 0.4446, 0.0298, 0.8948], ["O", "4a", 0.4781, 0.1855, 0.684]], "relaxed_in": "r²SCAN+U (U = 2.5 eV on Fe)", "starting_structure": "a calculated one from the Alexandria database"}, "values": {"sites": {"Fe": {"Vzz_1e21_V_per_m2": 17.2, "asymmetry": 0.19}, "Se1": {"Vzz_1e21_V_per_m2": 16.4, "asymmetry": 0.34}, "Se2": {"Vzz_1e21_V_per_m2": 11.6, "asymmetry": 0.56}, "Se3": {"Vzz_1e21_V_per_m2": -35.5, "asymmetry": 0.82}, "O1": {"Vzz_1e21_V_per_m2": 18.0, "asymmetry": 0.01, "Vzz_axis": "towards a neighbouring Se", "isotope": "17O", "quadrupole_coupling_size_MHz": 11.1, "highest_NQR_line_MHz": 3.33}, "O2": {"Vzz_1e21_V_per_m2": 18.1, "asymmetry": 0.33, "Vzz_axis": "towards a neighbouring Se", "isotope": "17O", "quadrupole_coupling_size_MHz": 11.2, "highest_NQR_line_MHz": 3.29}, "O3": {"Vzz_1e21_V_per_m2": 17.7, "asymmetry": 0.77, "Vzz_axis": "at 24° to its shortest bond (to Se)", "isotope": "17O", "quadrupole_coupling_size_MHz": 10.9, "highest_NQR_line_MHz": 3.01}, "O4": {"Vzz_1e21_V_per_m2": 18.6, "asymmetry": 0.2, "Vzz_axis": "towards a neighbouring Se", "isotope": "17O", "quadrupole_coupling_size_MHz": 11.5, "highest_NQR_line_MHz": 3.43}, "O5": {"Vzz_1e21_V_per_m2": 18.5, "asymmetry": 0.16, "Vzz_axis": "towards a neighbouring Se", "isotope": "17O", "quadrupole_coupling_size_MHz": 11.5, "highest_NQR_line_MHz": 3.42}, "O6": {"Vzz_1e21_V_per_m2": 19.3, "asymmetry": 0.21, "Vzz_axis": "towards a neighbouring Se", "isotope": "17O", "quadrupole_coupling_size_MHz": 11.9, "highest_NQR_line_MHz": 3.54}, "O7": {"Vzz_1e21_V_per_m2": 18.8, "asymmetry": 0.14, "Vzz_axis": "towards a neighbouring Se", "isotope": "17O", "quadrupole_coupling_size_MHz": 11.7, "highest_NQR_line_MHz": 3.48}, "O8": {"Vzz_1e21_V_per_m2": 12.5, "asymmetry": 0.67, "Vzz_axis": "towards a neighbouring Se", "isotope": "17O", "quadrupole_coupling_size_MHz": 7.75, "highest_NQR_line_MHz": 2.17}, "O9": {"Vzz_1e21_V_per_m2": 12.0, "asymmetry": 0.65, "Vzz_axis": "towards a neighbouring Se", "isotope": "17O", "quadrupole_coupling_size_MHz": 7.45, "highest_NQR_line_MHz": 2.09}}}, "ground_state": {"method": "r²SCAN+U", "program": "dft", "energy_above_hull_meV_per_atom": 125, "magnetic_order": "antiferromagnetic"}, "notes_on_the_results": {"notes": ["By Löwdin's projections, O4's p orbital along the axis of Vzz holds 1.36 electrons, and the two across it 1.80 each on average; O6's p orbital along the axis of Vzz holds 1.32 electrons, and the two across it 1.79 each on average; O7's p orbital along the axis of Vzz holds 1.36 electrons, and the two across it 1.80 each on average. These counts move charge from anions to cations, so they compare only between sites with like neighbours, and to about 0.03 electron. In our tests such counts followed large changes of a gradient, but not always those of about 10%.", "Where the asymmetry is near 1, Vzz's sign and axis say little.", "The remaining notes are on the crystal's structure and ground state.", "Another structure of this formula, one from the Materials Project in space group P2_1/c, lies 69 meV per atom below the crystal.", "The electrons with a U may settle in several states, and this is the lowest that a search found in this cell."]}, "run_times": {"this_property": ["r²SCAN+U single point with electric field gradients (26 atoms, 100 k-points, spin-polarised): 2.3 min on 16 vCPUs (AMD EPYC).", "r²SCAN+U single point (26 atoms, 100 k-points, spin-polarised): 2.9 min on 16 vCPUs (AMD EPYC).", "Together these used 84 vCPU-minutes."]}}